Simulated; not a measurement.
{"material": "monolayer PbI₂ on NiAl(110)", "family": "contacts to monolayer semiconductors", "design": {"channel": "PbI2", "contact": "NiAl", "face": null}, "system": "monolayer PbI₂ on NiAl(110)", "channel": "PbI₂", "contact": "NiAl", "contact_structure": "B2", "contact_face": "(110)", "method": "One unstrained sheet on a slab of the contact, relaxed in r²SCAN+rVV10 by our DFT code, with 0.1 eV of Gaussian smearing, from a structure that the learned potential PET-MAD had chosen and relaxed. The Fermi level and the electrostatic potential are from r²SCAN+rVV10 single points in our DFT code. The work of separation is from r²SCAN+rVV10 single points on the whole and its two parts, in our DFT code. The free sheet's HSE06 band edges, from our DFT code, with spin–orbit shifts from HSE06 runs with and without the coupling in our DFT code, are placed by the electrostatic potential at the sheet's innermost atoms. The values are the cells' weighted mean. The check against measurements used spin–orbit shifts from r²SCAN+rVV10 in VASP, and wasn't repeated with the shifts that are used here.", "check_against_measurements": {"summary": "Against published spectra of 18 monolayers on clean conductors (such as those of Bruix et al.), hole barriers were 0.20 eV off (root mean square, and 0.64 at worst), and the change from one channel to another 0.13 eV off, while three monolayer transistors' electron barriers (Xing et al. and Liu et al.) were 0.16 to 0.63 eV under the calculated ones. The change from one contact to another is much less sure: in those spectra it was 0.23 eV off, no better than predicting no change (0.20), and in devices, mostly of thicker flakes that were calculated as one sheet, it was 0.34 eV off against 0.42, a gain that rests on one laboratory's series, with only 5 of 14 large calculated changes measured at half their size or more. One more measured contact gave no result, as its relaxation didn't settle. A later comparison, with one spectrum each of MoSSe, WSSe, PtTe₂, phosphorene, arsenene and PbI₂ (such as that of Sakano et al.), was worse: their hole barriers were 0.38 eV off (0.73 for phosphorene), and a change of channel 0.41 eV, against 0.73 for predicting none. Beyond those, only the dichalcogenides of Mo and W, PtSe₂, InSe and GaSe were compared. The other properties, the metallic compounds and most of the other contacts weren't.", "properties": {"electron barrier": {"bar": "missed, with an error of 0.23 eV in a change of contact in spectra, against 0.20 for predicting no change, though it met the bar in devices and, over all the spectra, for a change of channel", "least_change_taken_as_resolved": "0.45 eV"}, "hole barrier": {"bar": "missed, with an error of 0.23 eV in a change of contact in spectra, against 0.20 for predicting no change, though it met the bar in devices and, over all the spectra, for a change of channel", "least_change_taken_as_resolved": "0.45 eV"}}, "failed": {"a barrier's change between two contacts, against spectra": "an error in a change of 0.23 eV, against a bar of 0.40 and 0.20 for predicting no change, though it beat that against devices"}}, "limits": "This is an ideal, clean and static contact to an undoped sheet, unlike a metal that is evaporated straight onto one. The free sheet's edges are moved rigidly, which leaves out the contact's screening of the gap and the mixing of their states. Barriers read from transistors can be far lower. Only pure Fe, Co and Ni have spin, and no charge density wave is looked for, though a contact's free top layer can relax into one. The sheet can shift one thin slab's work function by up to about 0.3 eV.", "definitions": "The electron barrier is the sheet's conduction edge less the Fermi level, and the hole barrier the Fermi level less its valence edge. The spacing is between the two facing planes of atoms. The work of separation parts the two without letting either relax.", "free_sheet": {"structure": "1T", "lattice_A": [4.556, 4.556], "ionisation_energy_eV": 6.732, "electron_affinity_eV": 4.278}, "values": {"electron_barrier_eV": 0.331, "hole_barrier_eV": 2.123, "work_function_of_slab_underside_eV": 4.88, "vacuum_level_change_on_adding_sheet_eV": -0.289, "rigid_work_of_separation_J_per_m2": 0.237, "spacing_between_outer_planes_A": 3.704}, "cells": [{"contact_thickness": "5 planes", "contact_strains": [-0.0034, -0.0235], "area_A2": 89.87, "weight": 0.5, "values": {"electron_barrier_eV": 0.327, "hole_barrier_eV": 2.127, "work_function_of_slab_underside_eV": 4.876, "vacuum_level_change_on_adding_sheet_eV": -0.288, "rigid_work_of_separation_J_per_m2": 0.235, "spacing_between_outer_planes_A": 3.704}, "largest_force_eV_per_A": 0.017, "structure_from_learned_potential": {"cell_A": [[0.0, 7.891, 0.0], [-11.389, -3.945, 0.0], [0.0, 0.0, 29.867]], "symbols": ["I", "Pb", "I", "I", "Pb", "I", "I", "Pb", "I", "I", "Pb", "I", "I", "Pb", "I", "Al", "Al", "Al", "Al", "Al", "Al", "Al", "Al", "Ni", "Ni", "Ni", "Ni", "Ni", "Ni", "Ni", "Ni", "Al", "Al", "Al", "Al", "Al", "Al", "Al", "Al", "Ni", "Ni", "Ni", "Ni", "Ni", "Ni", "Ni", "Ni", "Al", "Al", "Al", "Al", "Al", "Al", "Al", "Al", "Ni", "Ni", "Ni", "Ni", "Ni", "Ni", "Ni", "Ni", "Al", "Al", "Al", "Al", "Al", "Al", "Al", "Al", "Ni", "Ni", "Ni", "Ni", "Ni", "Ni", "Ni", "Ni", "Al", "Al", "Al", "Al", "Al", "Al", "Al", "Al", "Ni", "Ni", "Ni", "Ni", "Ni", "Ni", "Ni", "Ni"], "positions_A": [[-17.41, 1.78, 22.86], [-17.412, 4.407, 20.966], [-15.131, 3.09, 19.066], [-12.854, 1.777, 22.867], [-12.856, 4.403, 20.974], [-10.576, 3.09, 19.061], [-15.131, 5.723, 22.864], [-15.135, 8.351, 20.972], [-12.851, 7.024, 19.061], [-8.299, 1.78, 22.86], [-8.303, 4.406, 20.965], [-6.015, 3.095, 19.06], [-10.576, 5.724, 22.863], [-10.58, 8.351, 20.97], [-8.3, 7.04, 19.061], [0.003, 3.954, 15.296], [-0.004, 0.01, 15.306], [-2.853, 3.954, 15.297], [-2.844, 0.009, 15.304], [-5.694, 3.953, 15.305], [-5.697, 0.01, 15.296], [-8.541, 3.955, 15.298], [-8.543, 0.007, 15.306], [-1.424, 1.981, 15.126], [-1.424, 5.927, 15.114], [-4.27, 1.981, 15.112], [-4.274, 5.926, 15.124], [-7.124, 1.982, 15.118], [-7.114, -1.964, 15.117], [-9.962, 1.981, 15.124], [-9.968, -1.964, 15.114], [0.0, 5.918, 13.193], [0.0, 1.973, 13.193], [-2.847, 5.918, 13.193], [-2.847, 1.973, 13.193], [-5.695, -1.973, 13.193], [-5.695, 1.973, 13.193], [-8.542, -1.973, 13.193], [-8.542, 1.973, 13.193], [-1.424, 3.945, 13.145], [-1.424, 0.0, 13.145], [-4.271, 3.945, 13.145], [-4.271, 0.0, 13.145], [-7.118, 3.945, 13.145], [-7.118, 0.0, 13.145], [-9.966, 3.945, 13.145], [-9.966, 0.0, 13.145], [0.0, 0.0, 11.147], [0.0, 3.945, 11.147], [-2.847, 0.0, 11.147], [-2.847, 3.945, 11.147], [-5.695, 0.0, 11.147], [-5.695, 3.945, 11.147], [-8.542, 0.0, 11.147], [-8.542, 3.945, 11.147], [-1.424, 5.918, 11.146], [-1.424, 1.973, 11.146], [-4.271, 5.918, 11.146], [-4.271, 1.973, 11.146], [-7.118, -1.973, 11.146], [-7.118, 1.973, 11.146], [-9.966, -1.973, 11.146], [-9.966, 1.973, 11.146], [0.0, 1.973, 9.098], [0.0, 5.918, 9.098], [-2.847, 1.973, 9.098], [-2.847, 5.918, 9.098], [-5.695, 1.973, 9.098], [-5.695, -1.973, 9.098], [-8.542, 1.973, 9.098], [-8.542, -1.973, 9.098], [-1.424, 0.0, 9.152], [-1.424, 3.945, 9.152], [-4.271, 0.0, 9.152], [-4.271, 3.945, 9.152], [-7.118, 0.0, 9.152], [-7.118, 3.945, 9.152], [-9.966, 0.0, 9.152], [-9.966, 3.945, 9.152], [0.0, 3.945, 7.0], [0.0, 0.0, 7.0], [-2.847, 3.945, 7.0], [-2.847, 0.0, 7.0], [-5.695, 3.945, 7.0], [-5.695, 0.0, 7.0], [-8.542, 3.945, 7.0], [-8.542, 0.0, 7.0], [-1.424, 1.973, 7.165], [-1.424, 5.918, 7.165], [-4.271, 1.973, 7.165], [-4.271, 5.918, 7.165], [-7.118, 1.973, 7.165], [-7.118, -1.973, 7.165], [-9.966, 1.973, 7.165], [-9.966, -1.973, 7.165]]}, "structure_after_dft": {"cell_A": [[0.0, 7.891, 0.0], [-11.389, -3.945, 0.0], [0.0, 0.0, 29.867]], "symbols": ["I", "Pb", "I", "I", "Pb", "I", "I", "Pb", "I", "I", "Pb", "I", "I", "Pb", "I", "Al", "Al", "Al", "Al", "Al", "Al", "Al", "Al", "Ni", "Ni", "Ni", "Ni", "Ni", "Ni", "Ni", "Ni", "Al", "Al", "Al", "Al", "Al", "Al", "Al", "Al", "Ni", "Ni", "Ni", "Ni", "Ni", "Ni", "Ni", "Ni", "Al", "Al", "Al", "Al", "Al", "Al", "Al", "Al", "Ni", "Ni", "Ni", "Ni", "Ni", "Ni", "Ni", "Ni", "Al", "Al", "Al", "Al", "Al", "Al", "Al", "Al", "Ni", "Ni", "Ni", "Ni", "Ni", "Ni", "Ni", "Ni", "Al", "Al", "Al", "Al", "Al", "Al", "Al", "Al", "Ni", "Ni", "Ni", "Ni", "Ni", "Ni", "Ni", "Ni"], "positions_A": [[-17.407, 1.792, 22.714], [-17.406, 4.415, 20.829], [-15.131, 3.1, 18.932], [-12.855, 1.792, 22.719], [-12.852, 4.412, 20.828], [-10.571, 3.097, 18.936], [-15.128, 5.736, 22.713], [-15.128, 8.36, 20.829], [-12.843, 7.051, 18.942], [-8.289, 1.793, 22.719], [-8.298, 4.414, 20.832], [-6.02, 3.105, 18.934], [-10.576, 5.732, 22.718], [-10.573, 8.361, 20.84], [-8.299, 7.049, 18.938], [0.003, 3.952, 15.337], [-0.003, 0.006, 15.339], [-2.85, 3.952, 15.337], [-2.845, 0.005, 15.336], [-5.693, 3.951, 15.341], [-5.696, 0.008, 15.336], [-8.541, 3.953, 15.336], [-8.543, 0.006, 15.341], [-1.424, 1.979, 15.13], [-1.423, 5.922, 15.125], [-4.269, 1.978, 15.126], [-4.274, 5.924, 15.129], [-7.121, 1.978, 15.127], [-7.115, -1.967, 15.127], [-9.964, 1.979, 15.129], [-9.968, -1.968, 15.126], [0.0, 5.918, 13.21], [0.0, 1.973, 13.21], [-2.847, 5.918, 13.21], [-2.847, 1.973, 13.21], [-5.695, -1.973, 13.21], [-5.695, 1.973, 13.21], [-8.542, -1.973, 13.21], [-8.542, 1.973, 13.21], [-1.424, 3.945, 13.185], [-1.424, 0.0, 13.185], [-4.271, 3.945, 13.185], [-4.271, 0.0, 13.185], [-7.118, 3.945, 13.185], [-7.118, 0.0, 13.185], [-9.966, 3.945, 13.185], [-9.966, 0.0, 13.185], [0.0, 0.0, 11.172], [0.0, 3.945, 11.172], [-2.847, 0.0, 11.172], [-2.847, 3.945, 11.172], [-5.695, 0.0, 11.172], [-5.695, 3.945, 11.172], [-8.542, 0.0, 11.172], [-8.542, 3.945, 11.172], [-1.424, 5.918, 11.173], [-1.424, 1.973, 11.173], [-4.271, 5.918, 11.173], [-4.271, 1.973, 11.173], [-7.118, -1.973, 11.173], [-7.118, 1.973, 11.173], [-9.966, -1.973, 11.173], [-9.966, 1.973, 11.173], [0.0, 1.973, 9.136], [0.0, 5.918, 9.136], [-2.847, 1.973, 9.136], [-2.847, 5.918, 9.136], [-5.695, 1.973, 9.136], [-5.695, -1.973, 9.136], [-8.542, 1.973, 9.136], [-8.542, -1.973, 9.136], [-1.424, 0.0, 9.158], [-1.424, 3.945, 9.158], [-4.271, 0.0, 9.158], [-4.271, 3.945, 9.158], [-7.118, 0.0, 9.158], [-7.118, 3.945, 9.158], [-9.966, 0.0, 9.158], [-9.966, 3.945, 9.158], [0.0, 3.945, 7.002], [0.0, 0.0, 7.002], [-2.847, 3.945, 7.002], [-2.847, 0.0, 7.002], [-5.695, 3.945, 7.002], [-5.695, 0.0, 7.002], [-8.542, 3.945, 7.002], [-8.542, 0.0, 7.002], [-1.424, 1.973, 7.222], [-1.424, 5.918, 7.222], [-4.271, 1.973, 7.222], [-4.271, 5.918, 7.222], [-7.118, 1.973, 7.222], [-7.118, -1.973, 7.222], [-9.966, 1.973, 7.222], [-9.966, -1.973, 7.222]]}}, {"contact_thickness": "6 planes", "contact_strains": [-0.0034, -0.0235], "area_A2": 89.87, "weight": 0.5, "values": {"electron_barrier_eV": 0.334, "hole_barrier_eV": 2.12, "work_function_of_slab_underside_eV": 4.884, "vacuum_level_change_on_adding_sheet_eV": -0.29, "rigid_work_of_separation_J_per_m2": 0.238, "spacing_between_outer_planes_A": 3.705}, "largest_force_eV_per_A": 0.023, "structure_from_learned_potential": {"cell_A": [[0.0, 7.891, 0.0], [-11.389, -3.945, 0.0], [0.0, 0.0, 31.901]], "symbols": ["I", "Pb", "I", "I", "Pb", "I", "I", "Pb", "I", "I", "Pb", "I", "I", "Pb", "I", "Al", "Al", "Al", "Al", "Al", "Al", "Al", "Al", "Ni", "Ni", "Ni", "Ni", "Ni", "Ni", "Ni", "Ni", "Al", "Al", "Al", "Al", "Al", "Al", "Al", "Al", "Ni", "Ni", "Ni", "Ni", "Ni", "Ni", "Ni", "Ni", "Al", "Al", "Al", "Al", "Al", "Al", "Al", "Al", "Ni", "Ni", "Ni", "Ni", "Ni", "Ni", "Ni", "Ni", "Al", "Al", "Al", "Al", "Al", "Al", "Al", "Al", "Ni", "Ni", "Ni", "Ni", "Ni", "Ni", "Ni", "Ni", "Al", "Al", "Al", "Al", "Al", "Al", "Al", "Al", "Ni", "Ni", "Ni", "Ni", "Ni", "Ni", "Ni", "Ni", "Al", "Al", "Al", "Al", "Al", "Al", "Al", "Al", "Ni", "Ni", "Ni", "Ni", "Ni", "Ni", "Ni", "Ni"], "positions_A": [[-17.4, 1.767, 24.894], [-17.402, 4.395, 22.999], [-15.121, 3.078, 21.1], [-12.844, 1.764, 24.901], [-12.846, 4.39, 23.008], [-10.565, 3.077, 21.095], [-15.122, 5.71, 24.897], [-15.125, 8.338, 23.006], [-12.838, 7.01, 21.096], [-8.288, 1.768, 24.894], [-8.292, 4.394, 22.998], [-6.004, 3.082, 21.093], [-10.565, 5.711, 24.897], [-10.569, 8.338, 23.004], [-8.29, 7.027, 21.094], [0.004, 3.954, 17.329], [-0.004, 0.01, 17.342], [-2.852, 3.953, 17.33], [-2.844, 0.008, 17.334], [-5.693, 3.952, 17.337], [-5.696, 0.008, 17.33], [-8.541, 3.954, 17.33], [-8.543, 0.007, 17.338], [-1.424, 1.98, 17.16], [-1.423, 5.926, 17.148], [-4.269, 1.979, 17.145], [-4.273, 5.925, 17.159], [-7.123, 1.981, 17.152], [-7.113, -1.965, 17.151], [-9.963, 1.981, 17.158], [-9.968, -1.965, 17.147], [0.0, 5.918, 15.228], [0.0, 1.973, 15.228], [-2.847, 5.918, 15.228], [-2.847, 1.973, 15.228], [-5.695, -1.973, 15.228], [-5.695, 1.973, 15.228], [-8.542, -1.973, 15.228], [-8.542, 1.973, 15.228], [-1.424, 3.945, 15.179], [-1.424, 0.0, 15.179], [-4.271, 3.945, 15.179], [-4.271, 0.0, 15.179], [-7.118, 3.945, 15.179], [-7.118, 0.0, 15.179], [-9.966, 3.945, 15.179], [-9.966, 0.0, 15.179], [0.0, 0.0, 13.177], [0.0, 3.945, 13.177], [-2.847, 0.0, 13.177], [-2.847, 3.945, 13.177], [-5.695, 0.0, 13.177], [-5.695, 3.945, 13.177], [-8.542, 0.0, 13.177], [-8.542, 3.945, 13.177], [-1.424, 5.918, 13.186], [-1.424, 1.973, 13.186], [-4.271, 5.918, 13.186], [-4.271, 1.973, 13.186], [-7.118, -1.973, 13.186], [-7.118, 1.973, 13.186], [-9.966, -1.973, 13.186], [-9.966, 1.973, 13.186], [0.0, 1.973, 11.151], [0.0, 5.918, 11.151], [-2.847, 1.973, 11.151], [-2.847, 5.918, 11.151], [-5.695, 1.973, 11.151], [-5.695, -1.973, 11.151], [-8.542, 1.973, 11.151], [-8.542, -1.973, 11.151], [-1.424, 0.0, 11.141], [-1.424, 3.945, 11.141], [-4.271, 0.0, 11.141], [-4.271, 3.945, 11.141], [-7.118, 0.0, 11.141], [-7.118, 3.945, 11.141], [-9.966, 0.0, 11.141], [-9.966, 3.945, 11.141], [0.0, 3.945, 9.098], [0.0, 0.0, 9.098], [-2.847, 3.945, 9.098], [-2.847, 0.0, 9.098], [-5.695, 3.945, 9.098], [-5.695, 0.0, 9.098], [-8.542, 3.945, 9.098], [-8.542, 0.0, 9.098], [-1.424, 1.973, 9.151], [-1.424, 5.918, 9.151], [-4.271, 1.973, 9.151], [-4.271, 5.918, 9.151], [-7.118, 1.973, 9.151], [-7.118, -1.973, 9.151], [-9.966, 1.973, 9.151], [-9.966, -1.973, 9.151], [0.0, 5.918, 7.0], [0.0, 1.973, 7.0], [-2.847, 5.918, 7.0], [-2.847, 1.973, 7.0], [-5.695, -1.973, 7.0], [-5.695, 1.973, 7.0], [-8.542, -1.973, 7.0], [-8.542, 1.973, 7.0], [-1.424, 3.945, 7.165], [-1.424, 0.0, 7.165], [-4.271, 3.945, 7.165], [-4.271, 0.0, 7.165], [-7.118, 3.945, 7.165], [-7.118, 0.0, 7.165], [-9.966, 3.945, 7.165], [-9.966, 0.0, 7.165]]}, "structure_after_dft": {"cell_A": [[0.0, 7.891, 0.0], [-11.389, -3.945, 0.0], [0.0, 0.0, 31.901]], "symbols": ["I", "Pb", "I", "I", "Pb", "I", "I", "Pb", "I", "I", "Pb", "I", "I", "Pb", "I", "Al", "Al", "Al", "Al", "Al", "Al", "Al", "Al", "Ni", "Ni", "Ni", "Ni", "Ni", "Ni", "Ni", "Ni", "Al", "Al", "Al", "Al", "Al", "Al", "Al", "Al", "Ni", "Ni", "Ni", "Ni", "Ni", "Ni", "Ni", "Ni", "Al", "Al", "Al", "Al", "Al", "Al", "Al", "Al", "Ni", "Ni", "Ni", "Ni", "Ni", "Ni", "Ni", "Ni", "Al", "Al", "Al", "Al", "Al", "Al", "Al", "Al", "Ni", "Ni", "Ni", "Ni", "Ni", "Ni", "Ni", "Ni", "Al", "Al", "Al", "Al", "Al", "Al", "Al", "Al", "Ni", "Ni", "Ni", "Ni", "Ni", "Ni", "Ni", "Ni", "Al", "Al", "Al", "Al", "Al", "Al", "Al", "Al", "Ni", "Ni", "Ni", "Ni", "Ni", "Ni", "Ni", "Ni"], "positions_A": [[-17.403, 1.802, 24.749], [-17.396, 4.42, 22.859], [-15.121, 3.104, 20.964], [-12.844, 1.801, 24.753], [-12.842, 4.418, 22.857], [-10.562, 3.102, 20.967], [-15.118, 5.738, 24.746], [-15.121, 8.368, 22.869], [-12.84, 7.065, 20.98], [-8.278, 1.8, 24.75], [-8.288, 4.42, 22.862], [-6.006, 3.113, 20.967], [-10.566, 5.737, 24.748], [-10.563, 8.367, 22.873], [-8.291, 7.057, 20.97], [0.003, 3.952, 17.375], [-0.002, 0.005, 17.375], [-2.85, 3.952, 17.375], [-2.845, 0.005, 17.374], [-5.694, 3.951, 17.379], [-5.696, 0.008, 17.374], [-8.541, 3.953, 17.374], [-8.543, 0.006, 17.38], [-1.424, 1.979, 17.157], [-1.424, 5.922, 17.152], [-4.269, 1.978, 17.153], [-4.274, 5.924, 17.156], [-7.122, 1.979, 17.154], [-7.115, -1.967, 17.154], [-9.963, 1.978, 17.156], [-9.968, -1.968, 17.153], [0.0, 5.918, 15.241], [0.0, 1.973, 15.241], [-2.847, 5.918, 15.241], [-2.847, 1.973, 15.241], [-5.695, -1.973, 15.241], [-5.695, 1.973, 15.241], [-8.542, -1.973, 15.241], [-8.542, 1.973, 15.241], [-1.424, 3.945, 15.223], [-1.424, 0.0, 15.223], [-4.271, 3.945, 15.223], [-4.271, 0.0, 15.223], [-7.118, 3.945, 15.223], [-7.118, 0.0, 15.223], [-9.966, 3.945, 15.223], [-9.966, 0.0, 15.223], [0.0, 0.0, 13.199], [0.0, 3.945, 13.199], [-2.847, 0.0, 13.199], [-2.847, 3.945, 13.199], [-5.695, 0.0, 13.199], [-5.695, 3.945, 13.199], [-8.542, 0.0, 13.199], [-8.542, 3.945, 13.199], [-1.424, 5.918, 13.221], [-1.424, 1.973, 13.221], [-4.271, 5.918, 13.221], [-4.271, 1.973, 13.221], [-7.118, -1.973, 13.221], [-7.118, 1.973, 13.221], [-9.966, -1.973, 13.221], [-9.966, 1.973, 13.221], [0.0, 1.973, 11.178], [0.0, 5.918, 11.178], [-2.847, 1.973, 11.178], [-2.847, 5.918, 11.178], [-5.695, 1.973, 11.178], [-5.695, -1.973, 11.178], [-8.542, 1.973, 11.178], [-8.542, -1.973, 11.178], [-1.424, 0.0, 11.156], [-1.424, 3.945, 11.156], [-4.271, 0.0, 11.156], [-4.271, 3.945, 11.156], [-7.118, 0.0, 11.156], [-7.118, 3.945, 11.156], [-9.966, 0.0, 11.156], [-9.966, 3.945, 11.156], [0.0, 3.945, 9.136], [0.0, 0.0, 9.136], [-2.847, 3.945, 9.136], [-2.847, 0.0, 9.136], [-5.695, 3.945, 9.136], [-5.695, 0.0, 9.136], [-8.542, 3.945, 9.136], [-8.542, 0.0, 9.136], [-1.424, 1.973, 9.152], [-1.424, 5.918, 9.152], [-4.271, 1.973, 9.152], [-4.271, 5.918, 9.152], [-7.118, 1.973, 9.152], [-7.118, -1.973, 9.152], [-9.966, 1.973, 9.152], [-9.966, -1.973, 9.152], [0.0, 5.918, 6.996], [0.0, 1.973, 6.996], [-2.847, 5.918, 6.996], [-2.847, 1.973, 6.996], [-5.695, -1.973, 6.996], [-5.695, 1.973, 6.996], [-8.542, -1.973, 6.996], [-8.542, 1.973, 6.996], [-1.424, 3.945, 7.225], [-1.424, 0.0, 7.225], [-4.271, 3.945, 7.225], [-4.271, 0.0, 7.225], [-7.118, 3.945, 7.225], [-7.118, 0.0, 7.225], [-9.966, 3.945, 7.225], [-9.966, 0.0, 7.225]]}}], "run_times": ["starting structure from the learned potential PET-MAD, 2 runs (95 to 111 atoms): 45 to 61 s each on 16 vCPUs (AMD EPYC).", "r²SCAN+rVV10 relaxation in our DFT code (95 atoms): 1,203 s on 16 vCPUs (AMD EPYC).", "r²SCAN+rVV10 single point in our DFT code, 2 runs (95 to 111 atoms): 454 to 456 s each on 60 vCPUs (Intel Xeon).", "r²SCAN+rVV10 single points on the whole and its two parts in our DFT code (95 atoms): 290 s on 16 vCPUs (AMD EPYC).", "r²SCAN+rVV10 relaxation in our DFT code (111 atoms): 781 s on 60 vCPUs (Intel Xeon).", "r²SCAN+rVV10 single points on the whole and its two parts in our DFT code (111 atoms): 204 s on 60 vCPUs (AMD EPYC).", "HSE06 run on the free sheet of PbI₂ for its spin–orbit shifts, without the coupling, started from r²SCAN, in our DFT code (3 atoms): 760 s on 16 vCPUs (Intel Xeon).", "HSE06 run on the free sheet of PbI₂ for its spin–orbit shifts, with the coupling, started from r²SCAN, in our DFT code (3 atoms): 3,174 s on 16 vCPUs (Intel Xeon)."]}